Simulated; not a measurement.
{"formula": "TlMoO2(PO4)", "space_group": "Fddd", "property": "surface energy and band edges", "of": {"face": "(0 1 0)", "termination": "2 O, with 4 O at 0.34 Å beneath it as cut"}, "method": {"name": "r²SCAN on a slab, with HSE06 for the band edges that are marked so", "program": "dft", "known_error": "In our tests on ten faces, ionisation energies were on average 0.4 eV off in HSE06 and 0.8 in r²SCAN, and up to 1.1 and 1.7 too low (MgO), and seven faces' affinities 0.3 and 0.4 eV off on average, and up to 0.9 and 1.2; the surface energy is untested."}, "notes": ["The band edges are the crystal's own, and leave out the face's states in the gap.", "The cut breaks 9.3 Tl–O (2.98 to 3.17 Å) and 4.6 Mo–O (2.22 Å) bonds per nm², besides 4.6 Tl–O (3.43 Å) contacts, for the two new faces together.", "The slab is bare and stoichiometric. A learned potential (PET-OMat) chose its cut and starting positions, from which r²SCAN relaxed it, with its middle held. A reconstruction may have been missed.", "The remaining notes are on the crystal's structure and ground state.", "The gap in r²SCAN is typically 20 to 30% too narrow, by our tests."], "caution": "Some of these results are doubtful; see the notes after them.", "structure": {"origin_choice": 2, "cell": {"a": 10.875, "b": 12.561, "c": 15.825}, "sites": [["Tl", "16e", 0.3295, 0.125, 0.125], ["Mo", "16f", 0.125, 0.4064, 0.125], ["P", "16g", 0.125, 0.125, 0.494], ["O", "32h", 0.0335, 0.0668, 0.4338], ["O", "32h", 0.0588, 0.0415, 0.7035], ["O", "32h", 0.0693, 0.3207, 0.1987]], "relaxed_in": "r²SCAN", "starting_structure": "a measured one from the Crystallography Open Database", "slab": {"atoms": 108, "thickness_A": 18.8, "surface_cell": {"a": 9.6, "b": 9.6, "gamma": 111.0}}}, "values": {"surface_energy_J_per_m2": 0.38, "ionisation_energy_eV": 6.88, "electron_affinity_eV": 3.92, "ionisation_energy_hse06_eV": 7.35, "electron_affinity_hse06_eV": 3.52, "gap_at_face_eV": 2.79, "filled_surface_states_above_valence_top_eV": 0.17, "tensile_surface_stress_averaged_over_directions_N_per_m": 0.2, "outer_atoms_move_out_from_slab_middle_A": {"O": {"least": 0.09, "greatest": 0.2}}}, "ground_state": {"method": "r²SCAN", "program": "dft", "energy_above_hull_meV_per_atom": 0, "magnetic_order": "none"}, "notes_on_the_results": {"notes": ["Relaxing moves O atoms by up to 2.5 Å, so the values are of a face that has rearranged, and may no longer end as it was cut.", "The values leave out spin–orbit coupling, which takes the crystal's gap from 2.96 to 2.95 eV, and can move both band edges."]}, "run_times": {"this_property": ["The learned potential PET-OMat, first guess at the structure, which DFT may not use (36 atoms): 14 s on 4 vCPUs (Intel Xeon).", "The learned potential PET-OMat, screening and relaxations of candidate slabs, 4 runs: from 3.6 min (at most 128 atoms, 1 face) to 21 min (at most 128 atoms, 10 faces) on 16 vCPUs (AMD EPYC), summing to 42 min.", "r²SCAN relaxation in a fixed cell, 2 runs (72 atoms, 4 k-points, cell with vacuum): 5 s (8 steps) and 6 s (11 steps) on one H100 GPU.", "r²SCAN relaxation in a fixed cell, 3 runs (4 k-points, cell with vacuum): from 65 s (72 atoms, 9 steps) to 2.6 min (108 atoms, 10 steps) on 16 vCPUs (Intel Xeon), summing to 5.7 min.", "r²SCAN single point (72 atoms, 9 k-points, cell with vacuum): 4 s on one H100 GPU.", "r²SCAN single point, 4 runs: from 26 s (36 atoms, 36 k-points) to 3.7 min (72 atoms, 9 k-points, cell with vacuum) on 4 vCPUs (Intel Xeon), summing to 5.6 min.", "r²SCAN single point, 5 runs (cell with vacuum): from 21 s (72 atoms, 4 k-points) to 85 s (108 atoms, 9 k-points) on 16 vCPUs (Intel Xeon), summing to 3.9 min.", "r²SCAN single point with band energies, 2 runs (108 atoms, 9 k-points, cell with vacuum): 2.1 min (bands at 17 k-points) and 3.9 min (bands at 14 k-points) on 16 vCPUs (Intel Xeon).", "r²SCAN single point with band energies, 2 runs (36 atoms, bands at 1 k-point): 22 s (16 k-points) and 26 s (3×3×3 k-mesh) on 4 vCPUs (Intel Xeon).", "HSE06 single point with band energies (36 atoms, 3×3×3 k-mesh, bands at 2 k-points): 60 s on 16 vCPUs (Intel Xeon).", "HSE06 single point, 2 runs (72 atoms, 4 k-points, cell with vacuum): 1.7 to 2.0 min each on 16 vCPUs (Intel Xeon).", "Together these used 17 vCPU-hours and 15 s of an H100.", "These runs were for 3 cuts of its faces together."]}}